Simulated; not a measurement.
{"formula": "Y2IrCu2", "space_group": "C2/m", "property": "electric field gradients and quadrupole couplings", "method": {"name": "r²SCAN", "program": "dft", "known_error": "These runs use's own PAW data, which differ from the ground state's."}, "notes": ["The gradients are for atoms at rest. Vzz is the tensor's principal value of largest size. A coupling is the size of eQVzz/h, for the isotope's tabulated quadrupole moment Q (Stone, IAEA, INDC(NDS)-0833, 2021). A site's number counts its element's sites in the structure's order.", "Spin–orbit coupling is left out, which can move the gradients at and beside Ir. In our tests it moved some heavy elements' by next to nothing, and Bi's in Bi₂Se₃ by over half."], "caution": "Some of these results are doubtful; see the notes after them.", "values": {"sites": {"Y1": {"Vzz_1e21_V_per_m2": 4.6, "asymmetry": 0.88}, "Y2": {"Vzz_1e21_V_per_m2": 4.96, "asymmetry": 0.15}, "Ir": {"Vzz_1e21_V_per_m2": -18.9, "asymmetry": 0.63, "Vzz_axis": "towards a neighbouring Cu", "isotope": "191Ir", "quadrupole_coupling_size_MHz": 374, "highest_NQR_line_MHz": 199}, "Cu1": {"Vzz_1e21_V_per_m2": 1.93, "asymmetry": 0.2, "isotope": "63Cu", "quadrupole_coupling_size_MHz": 10.3, "highest_NQR_line_MHz": 5.16}, "Cu2": {"Vzz_1e21_V_per_m2": -6.56, "asymmetry": 0.07, "isotope": "63Cu", "quadrupole_coupling_size_MHz": 34.9, "highest_NQR_line_MHz": 17.5}}}, "structure": {"cell": {"a": 9.96, "b": 4.027, "c": 10.746, "beta": 113.48}, "sites": [["Y", "4i", 0.0162, 0, 0.3414], ["Y", "4i", 0.1985, 0, 0.1239], ["Ir", "4i", 0.2848, 0, 0.6773], ["Cu", "4i", 0.3579, 0, 0.4501], ["Cu", "4i", 0.4823, 0, 0.1076]], "relaxed_in": "r²SCAN", "starting_structure": "a calculated one from the Alexandria database"}, "ground_state": {"method": "r²SCAN", "program": "dft", "energy_above_hull_meV_per_atom": 77, "magnetic_order": "none"}, "notes_on_the_results": {"notes": ["By Löwdin's projections in the DFT code, Ir's d orbitals hold 8.30 electrons, and dxy + dx²−y² − (dxz + dyz)/2 − dz² is +0.03, with z along the axis of Vzz. These counts move charge from anions to cations, so they compare only between sites with like neighbours, and to about 0.03 electron. A positive imbalance makes Vzz more positive, but uneven p orbitals, which aren't counted, often outweigh it.", "The gradient at Ir is less sure than the known error says.", "At Y1, Y2, Cu1 and Cu2, a coarser mesh of k-points may change the gradient by up to a quarter, or by 0.04 × 10²¹ V/m² where it is small.", "Where the asymmetry is near 1, Vzz's sign and axis say little."]}, "run_times": {"this_property": ["r²SCAN single point with electric field gradients (10 atoms, 2,304 k-points): 42 s on 16 vCPUs (Intel Xeon).", "r²SCAN single point with electric field gradients on a coarser k-mesh as a check (10 atoms, 1,024 k-points): 2.0 min on 4 vCPUs (Intel Xeon).", "r²SCAN single point (10 atoms, 540 k-points): 31 s on 16 vCPUs (Intel Xeon).", "Together these used 28 vCPU-minutes."]}}